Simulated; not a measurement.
{"formula": "Ti6MoFe5", "space_group": "Cmmm", "property": "magnetocrystalline anisotropy and orbital moments", "method": {"name": "r²SCAN with spin–orbit coupling, in the projected form, by second variation, summed by tetrahedra, without the spins' canting", "program": "dft", "known_error": "On 20 ferromagnetic metals in our tests, given their measured structures and orders, it had the measured easy direction for 16 and the anisotropy constant within a factor of two for 10, but another order can reverse its sign. r²SCAN has no unique form for spins that can tilt. On 60 random magnets with small cells, in the DFT code but with smearing, older PAW data and coarser k-meshes, the spin–orbit part in its multicollinear form, which we trust less, differed from the projected form's by a median of 21%, and had the other sign for 6."}, "notes": ["The anisotropy is for 0 K, and includes the dipolar energy. We haven't tested the orbital moments against measurements.", "An element's sites are numbered as they come in the structure.", "The remaining notes are on the crystal's structure and ground state.", "r²SCAN puts the magnetic metals Cr, Fe and Co too low in energy beside many of their compounds, so one that has been made can seem unstable, most of all where that element is among its competing phases.", "r²SCAN can give a metal moments that are too large, or that the real one lacks, and can choose the wrong order."], "caution": "Some of these results are doubtful; see the notes after them.", "values": {"anisotropy_constant_MJ_per_m3": 0.027, "anisotropy_energy_meV_per_magnetic_atom": 0.0056, "easy_axis": "a", "hard_axis": "b", "direction_is_clear_of_the_k_point_error": false, "spin_magnetisation_T": 0.19, "orbital_moments_μB": {"spins along a": {"Ti1": -0.018, "Ti2": -0.018, "Mo": 0.007, "Fe1": 0.051, "Fe2": 0.047, "Fe3": 0.045}, "spins along c": {"Ti1": -0.016, "Ti2": -0.019, "Mo": 0.008, "Fe1": 0.047, "Fe2": 0.049, "Fe3": 0.044}}}, "structure": {"cell": {"a": 4.263, "b": 12.801, "c": 6.066}, "sites": [["Ti", "4k", 0, 0, 0.2544], ["Ti", "8n", 0, 0.331, 0.2523], ["Mo", "2b", 0.5, 0, 0], ["Fe", "2c", 0.5, 0, 0.5], ["Fe", "4i", 0, 0.1687, 0], ["Fe", "4j", 0, 0.1669, 0.5]], "relaxed_in": "r²SCAN", "starting_structure": "a calculated one from the Alexandria database"}, "ground_state": {"method": "r²SCAN", "program": "dft", "energy_above_hull_meV_per_atom": 50, "magnetic_order": "ferrimagnetic"}, "notes_on_the_results": {"notes": ["Spin–orbit coupling is added to the collinear state by second variation. In r²SCAN the spin moments within atomic spheres are Ti1 −0.69, Ti2 −0.76, Mo 0.39, Fe1 1.91, Fe2 1.80, Fe3 1.85 μB. The magnetic atoms are taken to be those of Fe1, Fe2 and Fe3.", "The easiest direction comes out as a. Spins along c cost 0.0056 meV per magnetic atom more, and along b, the hardest, 0.0165. The barrier between the first two is K = 0.027 MJ/m³, to within about 0.050 from the k-points and how they are summed. K is too near its error, so which direction is easier isn't settled.", "In meV per magnetic atom, the energy along c less that along a is made of −0.0160 from spin–orbit coupling in second variation with smearing, +0.0205 from removing the smearing and +0.0012 from the dipolar fields between the atoms (without a sample's shape). Half the change in each element's spin–orbit energy is Ti +0.0012, Mo −0.0129, Fe −0.0034. That splits what two elements cause together equally between them, and would add up to the first part if second order were exact. The shares leave out what removing the smearing adds, so they are at best a rough guide to which element causes the anisotropy.", "Orbital moments are means over a site's atoms, projected on orthogonalised (Löwdin) atomic orbitals, in second variation, and positive where parallel to the atom's spin.", "The anisotropy field 2|K|/M would be 0.353 T and the hardness 0.95, but no field, magnetic hardness or energy product is given as a value, since K's sign isn't settled.", "The dipolar part is summed over the spin density of the run without spin–orbit coupling. It leaves out each atom's field on itself, taking an atom to be all the points that lie nearest to it. With touching spheres as the atoms, it would be +0.0013 meV per magnetic atom, in place of +0.0012.", "In its projected form, r²SCAN sees the spin density only along the direction that is being tested, so a tilt of the spins away from that direction has no exchange field. Symmetry lets the spins cant when they lie along some of these directions. The projected form leaves out the energy of that canting, which can exceed the whole anisotropy, and reverse its sign.", "The finest k-mesh has 2,400 points. The directions' energies are summed on it by tetrahedra, which have no smearing but converge more slowly with the k-mesh. The density, the spin and orbital moments and the elements' shares have a Gaussian smearing of 0.1 eV. The PAW data and the cutoff, of 561 eV, are the defaults of the DFT code."]}, "run_times": {"this_property": ["r²SCAN single point (12 atoms, 300 k-points, spin-polarised): 36 s on 8 vCPUs (Intel Xeon).", "NumPy and SciPy, dipolar sum over the spin density: 6 s on 8 vCPUs (Intel Xeon).", "r²SCAN single point with force-theorem magnetic anisotropy, continued from the converged state (12 atoms, 300 k-points, 2,400-point k-mesh for the non-self-consistent bands, spin-polarised): 5.2 min on 8 vCPUs (Intel Xeon).", "Together these used 47 vCPU-minutes."]}}